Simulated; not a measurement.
{"formula": "CsSeS", "space_group": "P-1", "property": "effective masses", "method": {"name": "r²SCAN+rVV10 without spin–orbit coupling or phonons, as the bare bands' conductivity masses, averaged over each edge's carriers at 300 K", "program": "The DFT code and BoltzTraP2 26.3.1"}, "notes": ["A carrier's mass is the harmonic mean over directions.", "The distance to the next band is the least at one k-point, among the states within 0.1 eV of the edge.", "Coordinates of k are in the reciprocal axes of the conventional cell."], "caution": "Some of these results are doubtful; see the notes after them.", "structure": {"cell": {"a": 4.704, "b": 6.181, "c": 7.709, "alpha": 75.32, "beta": 86.18, "gamma": 76.79}, "sites": [["Cs", "2i", 0.087, 0.3105, 0.2925], ["Se", "2i", 0.3175, 0.0642, 0.8796], ["S", "2i", 0.4665, 0.7306, 0.341]], "relaxed_in": "r²SCAN+rVV10", "starting_structure": "a calculated one from the Alexandria database"}, "values": {"electron_mass_mₑ": 1.2, "electron_masses_by_direction_mₑ": {"at 7° from a": 0.46, "at 15° from the normal to the ac plane": 2.7, "normal to the ab plane": 33}, "electron_density_of_states_mass_mₑ": 3.0, "effective_density_of_conduction_states_at_300_K_per_cm3": 1.3e+20, "conduction_bottom_at": "Γ", "distance_to_the_next_conduction_band_eV": 1.11, "hole_mass_mₑ": 2.0, "hole_masses_by_direction_mₑ": {"at 15° from [110]": 1.2, "at 7° from [1−10]": 1.8, "at 7° from c": 7.4}, "hole_density_of_states_mass_mₑ": 3.1, "effective_density_of_valence_states_at_300_K_per_cm3": 1.4e+20, "valence_top_at": "zone-boundary point k = (0, 0.5, 0)", "distance_to_the_next_valence_band_eV": 0.73}, "ground_state": {"method": "r²SCAN+rVV10", "program": "dft", "energy_above_hull_meV_per_atom": 49, "magnetic_order": "none"}, "notes_on_the_results": {"notes": ["HSE06 puts the conduction bottom at zone-boundary point k = (0, 0, 0.5), so the electrons' masses may differ from these.", "HSE06 puts the valence top at zone-boundary point k = (0, 0.5, 0.5), so the holes' masses may differ from these.", "The gap of these bands, 0.93 eV, is well under HSE06's with spin–orbit coupling, 1.64, so their edges may be other states than the real ones, or have other shapes.", "The remaining notes are on the crystal's structure and ground state.", "At its size, the gap in r²SCAN+rVV10 is typically 20 to 40% too narrow, by our tests, and can be under half the real one."], "on_the_method": {"known_error": "These bands' gap is far from HSE06's, which our tests don't cover, and a light band's mass can then be off by a factor of two or more."}}, "run_times": {"this_property": ["r²SCAN+rVV10 single point with band energies, 5 runs (6 atoms, 120 k-points): from 7 s (bands at 270 k-points) to 16 s (bands at 320 k-points) on 16 vCPUs (Intel Xeon), summing to 55 s.", "BoltzTraP2, band interpolation and Boltzmann transport (6 atoms, 2 bands, 665 irreducible k-points): 8 s on 4 vCPUs (AMD EPYC).", "Together these used 15 vCPU-minutes."]}}